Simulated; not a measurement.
{"formula": "KCaCoH6", "space_group": "F-43m", "property": "electric field gradients and quadrupole couplings", "method": {"name": "r²SCAN", "program": "dft", "known_error": "In our tests on 74 crystals, 83 quadrupole couplings of various elements lay typically 10% from the measured ones, and within 25% four times in five, though small ones can be far off."}, "notes": ["The gradients are for atoms at rest. Vzz is the tensor's principal value of largest size. A coupling is the size of eQVzz/h, for the isotope's tabulated quadrupole moment Q (Stone, IAEA, INDC(NDS)-0833, 2021).", "Our tests had no ²H.", "The remaining notes are on the crystal's structure and ground state.", "The gap in r²SCAN is typically 20 to 30% too narrow, by our tests."], "structure": {"cell": {"a": 7.309}, "sites": [["K", "4a", 0, 0, 0], ["Ca", "4b", 0.5, 0.5, 0.5], ["Co", "4c", 0.25, 0.25, 0.25], ["H", "24g", 0.039, 0.25, 0.25]], "relaxed_in": "r²SCAN", "starting_structure": "a calculated one, made by putting other elements into a structure from the Materials Project or the Crystallography Open Database and relaxing it with the learned potential PET-OMat"}, "values": {"sites": {"K": {"Vzz_1e21_V_per_m2": 0.0}, "Ca": {"Vzz_1e21_V_per_m2": 0.0}, "Co": {"Vzz_1e21_V_per_m2": 0.0}, "H": {"Vzz_1e21_V_per_m2": 0.98, "asymmetry": 0.04, "Vzz_axis": "along ⟨100⟩ (towards a neighbouring Co)", "isotope": "2H", "quadrupole_coupling_size_MHz": 0.067, "highest_NQR_line_MHz": 0.051}}}, "ground_state": {"method": "r²SCAN", "program": "dft", "energy_above_hull_meV_per_atom": 0, "magnetic_order": "none"}, "notes_on_the_results": {"notes": ["Among the atoms of H, Vzz lies along 3 different directions."]}, "run_times": {"this_property": ["r²SCAN single point with electric field gradients (9 atoms, 7×7×7 k-mesh): 7 s on 4 vCPUs (Intel Xeon)."]}}